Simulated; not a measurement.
{"material": "amorphous SiO₂/largely crystalline HfO₂ with an oxide layer of 75% Mg and 25% Ge", "family": "dipole layers between amorphous silica and largely crystalline hafnia", "design": {"dopant": "Ge", "codopant": "Mg", "share": 75}, "added_cations_1e14_per_cm2": {"Ge": 1.81, "Mg": 5.44}, "method": "Learned potentials made this structure. NEP89 quenched the two films, and PET-MAD relaxed them, and then, with every mass set to 25 u, melted the middle of the stack at 5000 K, held it at 3200 K for 4.5 ps, cooled it to 1400 K in 9 ps and then to 100 K, and relaxed it. r²SCAN at 500 eV (PAW, Γ point, dipole correction) then relaxed it for up to 12 steps, towards 0.12 eV/Å. Atoms tagged 0 stayed where the potentials put them, and those tagged 2 moved as one body. The undoped stacks' and crystalline oxides' values were calculated beforehand in the DFT code, with the same PAW files. A threshold shift is the vacuum step of a blank, which is the same stack with a layer of HfO₂, less this stack's.", "check_against_measurements": "This method missed its check: for six elements, differences between mean shifts were 0.32 V off, where 0.25 was allowed and predicting no change gives 0.44. That supports a large change's direction, and not its size. The other quantities are unchecked. No measured shift was compared for Ge.", "limits": "There is no silicon channel, gate metal or fixed charge, and the layer was put at the interface by hand. The potentials have no explicit long-range electrostatics. PET-MAD's energies favour large dipoles more than r²SCAN's do, so it probably exaggerates differences between layers. The slab's free faces can set its gap. The melt's height is fixed by an assumed volume for each oxide, which the added thickness mostly repeats.", "note": "This is one small glass. Its step scatters from glass to glass by 0.6 to 1.2 V, depending on the layer, so only the mean of many is a prediction. A state's shares are as the DFT code divides it among the atoms, and another division would give other shares.", "zero_of_the_shifts": "The blank only adds HfO₂ to HfO₂, which should shift nothing, yet its vacuum step lies 0.26 ± 0.05 V from that of the stack with no layer, for an unknown cause. So the zero of these shifts is unsure by about that much, and those from the blank were mostly more negative than the measured ones.", "threshold_shift_of_all_cells_V": {"mean": -0.305, "standard_error": 0.086, "cells": 127, "mean_from_the_stack_with_no_layer": -0.042}, "r2SCAN": {"vacuum_step_hafnia_less_silica_eV": -1.406, "slab_gap_eV": 3.793, "highest_filled_state_shares": {"Si": 0.01, "O": 0.96, "Hf": 0.01, "Mg": 0.02, "Ge": 0.0}, "lowest_empty_state_shares": {"Si": 0.0, "O": 0.43, "Hf": 0.55, "Mg": 0.01, "Ge": 0.01}, "threshold_shift_V": -0.134, "largest_force_left_eV_per_angstrom": 0.12, "dopants": {"Ge": {"effective_coordination_number": 4.43, "oxygen_bond_angstrom": 1.795, "share_of_its_oxygens_on_Si": 0.33, "share_of_its_oxygens_on_Hf": 0.56}, "Mg": {"effective_coordination_number": 4.36, "oxygen_bond_angstrom": 2.008, "share_of_its_oxygens_on_Si": 0.27, "share_of_its_oxygens_on_Hf": 0.82}}, "Si_O_Si_bridges": 40, "oxygens_on_one_Si": 16, "O_O_bonds": 0}, "structure_from_the_learned_potentials": {"cell_angstrom": [10.5, 10.5, 29.0], "elements": "Si O Si O O O O Si Si Si O Si Si O O O O O Si O O O Si Si O O Si O O Si Si O Si O O O O O Si O O Si O O O O O Si Si O O O O Si Si O O O O O O Si Si O O O O Si O Si O O O Hf Hf O Hf Hf O Hf Hf O O O O O O O O O Hf Hf Hf O O O O O O O Hf Hf Hf Hf O O O O Hf O O O Hf O O Hf O O O O O Hf O O O O O Hf O O O O Hf O Hf Hf Hf Hf O O O O O Hf O O Mg O Mg Mg Ge O O O Mg Mg O O Mg Ge O O", "tags": "111110010000110110011101010101100001001110000101001011000001110010111011222111211211211111222111121211121212111112122212112122121112111112111221111111111111111111", "positions_angstrom": [[6.931, 5.367, 9.856], [7.475, 0.75, 16.672], [1.663, 4.312, 10.864], [1.76, 5.2, 14.294], [7.31, 0.975, 9.857], [4.228, 0.771, 6.277], [3.615, 0.023, 8.632], [9.978, 6.206, 10.404], [8.544, 1.323, 6.393], [1.654, 8.799, 6.898], [7.317, 7.693, 6.375], [6.32, 3.353, 6.43], [9.51, 2.273, 13.238], [7.343, 3.788, 9.856], [10.498, 6.438, 8.819], [8.317, 6.009, 10.72], [0.142, 4.864, 10.995], [3.289, 8.769, 6.728], [4.272, 9.977, 7.247], [5.177, 9.982, 10.846], [0.156, 3.065, 14.082], [0.055, 7.966, 14.35], [1.027, 1.058, 6.109], [6.518, 2.394, 9.521], [3.034, 5.487, 8.294], [6.032, 3.866, 14.294], [7.544, 6.204, 7.017], [0.009, 7.332, 11.464], [8.376, 9.32, 8.258], [7.632, 4.135, 14.242], [7.326, 5.315, 18.015], [3.107, 3.1, 7.404], [0.102, 6.146, 7.239], [7.594, 2.522, 5.845], [7.888, 10.376, 5.978], [10.166, 1.687, 11.886], [9.104, 5.886, 6.71], [1.35, 9.315, 8.439], [1.638, 3.652, 13.8], [9.68, 10.299, 10.201], [8.278, 3.465, 15.575], [2.081, 4.222, 7.939], [1.308, 1.248, 7.714], [0.946, 4.78, 6.931], [2.177, 1.953, 5.33], [1.962, 3.47, 12.219], [8.712, 1.345, 8.038], [5.436, 0.838, 11.744], [7.343, 9.203, 6.978], [6.665, 4.953, 6.437], [8.657, 4.429, 18.191], [1.139, 9.95, 5.85], [5.372, 2.134, 10.663], [3.815, 5.965, 9.674], [8.544, 0.18, 9.162], [5.803, 9.532, 7.369], [6.145, 2.661, 7.908], [0.892, 7.412, 6.589], [7.179, 6.339, 8.596], [7.38, 6.154, 16.616], [1.617, 3.61, 9.393], [0.298, 0.358, 11.22], [2.012, 0.276, 8.826], [4.918, 3.121, 5.592], [2.813, 5.45, 10.851], [10.025, 1.533, 5.748], [1.626, 0.674, 10.345], [10.266, 8.358, 12.729], [5.291, 5.263, 9.903], [3.613, 2.255, 6.103], [3.971, 7.572, 9.791], [8.667, 8.534, 12.715], [2.072, 9.666, 21.821], [9.078, 7.994, 22.951], [0.339, 5.558, 21.342], [1.957, 7.345, 16.929], [9.058, 2.61, 20.723], [9.112, 1.783, 16.252], [9.088, 4.568, 21.848], [4.185, 4.942, 17.819], [5.638, 8.089, 19.191], [7.329, 6.75, 23.079], [7.432, 6.391, 19.303], [7.42, 1.162, 20.605], [5.576, 1.602, 22.525], [9.619, 7.964, 17.196], [5.57, 9.75, 17.978], [0.286, 6.279, 19.306], [0.056, 5.638, 16.278], [4.215, 3.075, 16.753], [3.819, 0.267, 22.358], [7.32, 0.266, 22.369], [5.576, 8.003, 22.944], [3.793, 8.839, 19.61], [3.854, 3.708, 20.123], [10.357, 0.095, 16.692], [0.307, 9.077, 19.495], [3.831, 9.189, 23.661], [7.693, 8.707, 15.229], [9.079, 1.598, 22.541], [0.55, 0.547, 18.585], [4.647, 2.529, 14.894], [0.993, 9.032, 16.136], [3.839, 5.561, 21.341], [6.042, 4.403, 18.209], [2.078, 1.602, 22.523], [7.992, 5.756, 14.027], [2.067, 7.096, 21.144], [8.802, 7.137, 15.526], [3.757, 1.183, 20.607], [2.203, 1.721, 18.679], [2.1, 4.563, 17.414], [2.166, 2.61, 20.699], [5.589, 4.575, 21.838], [0.277, 2.671, 17.135], [0.318, 0.264, 22.368], [5.569, 7.095, 21.138], [3.828, 6.748, 23.082], [4.956, 8.594, 15.048], [0.324, 9.184, 23.669], [2.122, 9.94, 14.904], [7.137, 0.518, 18.631], [7.318, 9.187, 23.67], [3.408, 6.119, 19.362], [2.088, 4.572, 21.84], [0.329, 6.744, 23.088], [7.352, 3.631, 20.415], [7.344, 5.559, 21.341], [0.342, 3.703, 20.05], [6.009, 7.262, 11.632], [4.925, 0.684, 15.354], [5.578, 9.667, 21.809], [3.852, 9.858, 14.014], [2.042, 9.7, 17.847], [0.081, 4.536, 17.992], [9.248, 7.883, 19.182], [5.568, 2.645, 20.701], [2.075, 7.998, 22.95], [7.591, 9.051, 19.303], [9.076, 1.452, 18.699], [0.389, 1.222, 20.568], [9.081, 7.091, 21.143], [9.072, 9.662, 21.824], [2.157, 7.86, 19.102], [5.573, 1.671, 18.928], [3.587, 8.582, 12.527], [3.904, 0.324, 18.739], [0.552, 9.737, 12.363], [7.901, 10.039, 13.675], [7.643, 6.92, 12.41], [1.923, 5.764, 15.984], [3.781, 5.693, 15.945], [4.22, 1.093, 12.856], [2.613, 2.741, 14.733], [6.146, 9.811, 16.053], [2.277, 2.632, 16.831], [9.095, 1.069, 14.278], [5.194, 6.897, 17.744], [5.309, 6.91, 15.785], [4.722, 8.33, 11.23], [8.309, 3.326, 12.972], [6.719, 0.614, 12.681]]}, "structure_after_r2SCAN": {"cell_angstrom": [10.5, 10.5, 29.0], "elements": "Si O Si O O O O Si Si Si O Si Si O O O O O Si O O O Si Si O O Si O O Si Si O Si O O O O O Si O O Si O O O O O Si Si O O O O Si Si O O O O O O Si Si O O O O Si O Si O O O Hf Hf O Hf Hf O Hf Hf O O O O O O O O O Hf Hf Hf O O O O O O O Hf Hf Hf Hf O O O O Hf O O O Hf O O Hf O O O O O Hf O O O O O Hf O O O O Hf O Hf Hf Hf Hf O O O O O Hf O O Mg O Mg Mg Ge O O O Mg Mg O O Mg Ge O O", "tags": "111110010000110110011101010101100001001110000101001011000001110010111011222111211211211111222111121211121212111112122212112122121112111112111221111111111111111111", "positions_angstrom": [[6.941, 5.329, 9.821], [7.241, 0.785, 16.364], [1.604, 4.362, 10.805], [1.525, 5.301, 14.034], [7.307, 0.966, 9.871], [4.228, 0.771, 6.277], [3.615, 0.023, 8.632], [9.916, 6.256, 10.379], [8.544, 1.323, 6.393], [1.654, 8.799, 6.898], [7.317, 7.693, 6.375], [6.32, 3.353, 6.43], [9.331, 2.352, 13.033], [7.37, 3.771, 9.808], [10.498, 6.438, 8.819], [8.238, 6.05, 10.716], [0.093, 4.933, 10.983], [3.289, 8.769, 6.728], [4.272, 9.977, 7.247], [5.052, 10.066, 10.867], [-0.076, 3.206, 13.875], [-0.18, 8.039, 14.18], [1.027, 1.058, 6.109], [6.524, 2.383, 9.499], [3.034, 5.487, 8.294], [5.815, 3.963, 13.998], [7.544, 6.204, 7.017], [-0.071, 7.428, 11.37], [8.376, 9.32, 8.258], [7.418, 4.189, 13.962], [7.116, 5.334, 17.759], [3.107, 3.1, 7.404], [0.102, 6.146, 7.239], [7.594, 2.522, 5.845], [7.888, 10.376, 5.978], [10.059, 1.78, 11.71], [9.104, 5.886, 6.71], [1.35, 9.315, 8.439], [1.426, 3.731, 13.629], [9.719, 10.292, 10.132], [8.041, 3.523, 15.305], [2.081, 4.222, 7.939], [1.308, 1.248, 7.714], [0.946, 4.78, 6.931], [2.177, 1.953, 5.33], [1.871, 3.452, 12.101], [8.712, 1.345, 8.038], [5.268, 0.957, 11.705], [7.343, 9.203, 6.978], [6.665, 4.953, 6.437], [8.445, 4.437, 17.925], [1.139, 9.95, 5.85], [5.332, 2.198, 10.589], [3.811, 5.991, 9.674], [8.544, 0.18, 9.162], [5.803, 9.532, 7.369], [6.145, 2.661, 7.908], [0.892, 7.412, 6.589], [7.179, 6.339, 8.596], [7.18, 6.116, 16.338], [1.55, 3.634, 9.36], [0.271, 0.442, 11.159], [2.012, 0.276, 8.826], [4.918, 3.121, 5.592], [2.786, 5.468, 10.827], [10.025, 1.533, 5.748], [1.631, 0.721, 10.332], [10.112, 8.479, 12.578], [5.315, 5.337, 9.975], [3.613, 2.255, 6.103], [3.941, 7.602, 9.749], [8.524, 8.704, 12.452], [1.846, 9.751, 21.514], [8.852, 8.08, 22.645], [0.113, 5.643, 21.036], [1.712, 7.442, 16.683], [8.825, 2.693, 20.415], [8.878, 1.873, 16.038], [8.861, 4.654, 21.542], [3.993, 5.114, 17.461], [5.399, 8.143, 18.869], [7.102, 6.835, 22.772], [7.239, 6.453, 19.002], [7.193, 1.238, 20.298], [5.35, 1.688, 22.219], [9.359, 8.055, 16.935], [5.337, 9.818, 17.694], [0.053, 6.366, 19.014], [-0.187, 5.733, 16.008], [4.036, 3.269, 16.467], [3.593, 0.352, 22.052], [7.094, 0.352, 22.063], [5.349, 8.088, 22.638], [3.576, 8.921, 19.318], [3.616, 3.789, 19.862], [10.081, 0.17, 16.462], [0.053, 9.182, 19.232], [3.604, 9.274, 23.355], [7.376, 8.64, 14.952], [8.852, 1.684, 22.235], [0.333, 0.658, 18.306], [4.428, 2.629, 14.622], [0.699, 9.113, 15.916], [3.613, 5.647, 21.035], [5.788, 4.508, 18.04], [1.851, 1.688, 22.217], [7.818, 5.796, 13.768], [1.841, 7.181, 20.838], [8.584, 7.121, 15.305], [3.536, 1.262, 20.304], [2.0, 1.819, 18.395], [1.89, 4.687, 17.126], [1.945, 2.701, 20.409], [5.363, 4.66, 21.532], [0.076, 2.748, 16.889], [0.092, 0.35, 22.062], [5.343, 7.18, 20.832], [3.602, 6.833, 22.775], [4.619, 8.752, 14.778], [0.098, 9.27, 23.363], [1.804, 10.098, 14.732], [6.899, 0.575, 18.333], [7.092, 9.273, 23.363], [3.233, 6.24, 19.052], [1.862, 4.658, 21.533], [0.103, 6.829, 22.781], [7.126, 3.71, 20.14], [7.117, 5.644, 21.034], [0.131, 3.795, 19.751], [5.668, 7.436, 11.938], [4.552, 0.815, 15.245], [5.351, 9.753, 21.503], [3.512, 10.041, 13.836], [1.793, 9.795, 17.602], [-0.129, 4.624, 17.722], [9.013, 7.99, 18.912], [5.336, 2.728, 20.385], [1.848, 8.083, 22.643], [7.338, 9.121, 19.041], [8.824, 1.55, 18.396], [0.153, 1.318, 20.271], [8.855, 7.177, 20.837], [8.846, 9.747, 21.517], [1.929, 7.969, 18.827], [5.349, 1.746, 18.615], [3.164, 8.814, 12.309], [3.688, 0.41, 18.425], [0.45, 9.846, 12.328], [7.726, 10.103, 13.543], [7.431, 7.1, 12.292], [1.701, 5.888, 15.709], [3.548, 5.866, 15.607], [3.99, 1.302, 12.719], [2.372, 2.829, 14.578], [5.851, 9.911, 15.767], [2.103, 2.746, 16.597], [8.948, 1.14, 14.067], [5.023, 7.01, 17.356], [5.122, 7.036, 15.358], [4.478, 8.442, 11.239], [8.105, 3.358, 12.712], [6.462, 0.754, 12.754]]}, "run_times": ["melt and quench of 2 cells with the learned potential PET-MAD, 64 runs (162 atoms): 1,965 to 5,062 s each on 4 vCPUs (AMD EPYC, Intel Xeon).", "r²SCAN relaxation, 128 runs (162 atoms): 95 to 1,274 s each on 16 vCPUs (AMD EPYC, Intel Xeon).", "HSE06 single point, 3 runs (162 atoms): 422 to 584 s each on 16 vCPUs (AMD EPYC)."]}